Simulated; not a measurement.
{"formula": "BaLaAgTe3", "space_group": "P2_1/m", "property": "effective masses", "method": {"name": "r²SCAN+rVV10 without spin–orbit coupling or phonons, as the bare bands' conductivity masses, averaged over each edge's carriers at 300 K", "program": "The DFT code and BoltzTraP2 26.3.1", "known_error": "In our tests against HSE06 with spin–orbit coupling, r²SCAN's mean masses were 8% off for the electrons of 12 semiconductors and 13% off for the holes of nine, which were mostly too light."}, "notes": ["A carrier's mass is the harmonic mean over directions.", "The distance to the next band is the least at one k-point, among the states within 0.1 eV of the edge.", "Spin–orbit coupling on its heavy atoms can change the masses markedly.", "Coordinates of k are in the reciprocal axes of the conventional cell.", "The remaining notes are on the crystal's structure and ground state.", "r²SCAN+rVV10 puts Cu's and Ag's filled d levels too high, so such a compound's gap is typically 0.6 to 1.1 eV too narrow, and can close.", "With spin–orbit coupling a gap in r²SCAN+rVV10 is usually too narrow, so it needn't be nearer the real one than the gap without."], "structure": {"cell": {"a": 9.492, "b": 4.59, "c": 10.099, "beta": 103.83}, "sites": [["Ag", "2e", 0.0801, 0.25, 0.0812], ["Ba", "2e", 0.1893, 0.25, 0.7418], ["La", "2e", 0.6763, 0.25, 0.6649], ["Te", "2e", 0.0978, 0.25, 0.3683], ["Te", "2e", 0.5616, 0.25, 0.3337], ["Te", "2e", 0.766, 0.25, 0.9876]], "relaxed_in": "r²SCAN+rVV10", "starting_structure": "a calculated one from the Alexandria database"}, "values": {"electron_mass_mₑ": 0.51, "electron_masses_by_direction_mₑ": {"along b": 0.31, "at 2° from a": 0.4, "at 2° from the normal to the ab plane": 9.1}, "electron_density_of_states_mass_mₑ": 0.81, "effective_density_of_conduction_states_at_300_K_per_cm3": 1.8e+19, "conduction_bottom_at": "zone-boundary point k = (0, 0, 0.5)", "distance_to_the_next_conduction_band_eV": 0.43, "hole_mass_mₑ": 0.93, "hole_masses_by_direction_mₑ": {"along b": 0.35, "at 11° from the normal to the bc plane": 3.1, "at 11° from c": 14}, "hole_density_of_states_mass_mₑ": 1.8, "effective_density_of_valence_states_at_300_K_per_cm3": 6.1e+19, "valence_top_at": "Γ", "distance_to_the_next_valence_band_eV": 0.11}, "ground_state": {"method": "r²SCAN+rVV10", "program": "dft", "energy_above_hull_meV_per_atom": 24, "magnetic_order": "none"}, "notes_on_the_results": {"notes": ["The remaining notes are on the crystal's structure and ground state.", "The crystal lies 24 meV per atom above another structure of this formula, one built by analogy with a form of BaYAgTe₃, in space group Cmcm."]}, "run_times": {"this_property": ["r²SCAN+rVV10 single point with band energies, 6 runs (12 atoms, 30 k-points): from 14 s (bands at 44 k-points) to 38 s (bands at 320 k-points) on 16 vCPUs (AMD EPYC), summing to 2.3 min.", "BoltzTraP2, band interpolation and Boltzmann transport (12 atoms, 5 bands, 660 irreducible k-points): 22 s on 4 vCPUs (Intel Xeon).", "Together these used 38 vCPU-minutes."]}}